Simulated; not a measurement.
{"formula": "Y5Cu3", "space_group": "P4/mmm", "property": "relaxed structure and formation energy", "method": {"name": "r²SCAN", "program": "dft", "known_error": "On alloys and other crystals with few anions or none in our tests, it missed measured formation enthalpies by 0.05 eV per atom and volumes by 1.5% on average. Its competing phases and elements may have used any of our builds. Put on one zero, their energies agreed within 0.13 meV per atom in nine of ten, but about one magnetic run in fifty ended in another state."}, "notes": ["A learned potential took the relaxation's first steps, and DFT finished it. No distortion of lower symmetry was looked for, except any that an order of spins or orbitals brings, so the crystal may be unstable against one.", "The hull is built from a list of measured and predicted phases of these elements, in the same method. Most of those were relaxed by a learned potential and then loosely by DFT, which in a few left the potential's cell as it was.", "In our tests the cohesive energies of 22 transition metals missed by 0.4 eV per atom on average, and a compound carries its elements' errors in proportion.", "The states at the Fermi level are averaged over about 0.1 eV.", "A label such as Y1 counts that element's sites, in the structure's order.", "The formation energy is relative to hcp Y (ferromagnetic in r²SCAN, unlike the real metal; the moments lower that metal by about 40 meV per Y atom) and fcc Cu.", "Our list of phases has no other structure of this formula, so none was compared."], "values": {"formation_energy_eV_per_atom": -0.143, "energy_above_hull_meV_per_atom": 39, "cohesive_energy_eV_per_atom": 4.18, "band_gap_eV": 0.0, "states_at_fermi_level_per_eV_per_atom": 0.9, "unenhanced_sommerfeld_coefficient_mJ_per_K2_per_mol_of_atoms": 2.13, "density_g_per_cm3": 5.45, "volume_Å3_per_atom": 24.18, "magnetic_order": "none", "dimensions_of_bonding": 3, "is_polar": false, "nearest_neighbours_Å": {"Y–Cu": 2.97}, "neighbours": {"Y1": "8 Cu at 3.01 Å and 6 Y (2 at 3.41 and 4 at 3.48 Å)", "Y2": "4 Cu at 2.97 Å and 9 Y (1 at 3.41, 4 at 3.48 and 4 at 3.81 Å)", "Y3": "4 Cu at 2.98 Å and 9 Y (1 at 3.37, 4 at 3.48 and 4 at 3.81 Å)", "Cu1": "8 Y at 2.98 Å and 4 Cu at 3.48 Å", "Cu2": "8 Y (4 at 2.97 and 4 at 3.01 Å) and 5 Cu at 3.48 Å"}, "lowest_mixture_of_other_formulas": [{"formula": "YCu", "space_group": "Pnma", "share_of_atoms": 0.75, "formation_energy_eV_per_atom": -0.242, "structure_is_from": "the Materials Project"}, {"formula": "Y", "share_of_atoms": 0.25}], "energy_above_that_mixture_meV_per_atom": 39}, "structure": {"cell": {"a": 3.475, "c": 16.015}, "sites": [["Y", "1a", 0, 0, 0], ["Y", "2g", 0, 0, 0.213], ["Y", "2h", 0.5, 0.5, 0.3948], ["Cu", "1b", 0, 0, 0.5], ["Cu", "2h", 0.5, 0.5, 0.1086]], "relaxed_in": "r²SCAN", "before_relaxation": {"source": "a calculated one from the Alexandria database", "space_group": "P4/mmm", "cell": {"a": 3.484, "c": 15.915}, "sites": [["Y", "1a", 0, 0, 0], ["Y", "2g", 0, 0, 0.2178], ["Y", "2h", 0.5, 0.5, 0.3914], ["Cu", "1b", 0, 0, 0.5], ["Cu", "2h", 0.5, 0.5, 0.1093]]}}, "notes_on_the_results": {"notes": ["The relaxed crystal is itself among the listed phases, one from Alexandria.", "No lower state came from starting with parallel or opposed spins. The first, coarse run had moments, which died in the relaxation."]}, "run_times": {"relaxation_and_ground_state": ["The learned potential PET-MAD, first guess at the structure, which DFT may not use (8 atoms): 13 s on 4 vCPUs (AMD EPYC).", "r²SCAN single point, 14 runs (8 atoms): from 9 s (50 k-points, spin-polarised) to 36 s (256 k-points, spin-polarised, light settings) on 4 vCPUs, summing to 4.6 min.", "r²SCAN single point, 4 runs (16 atoms, 128 k-points, spin-polarised, light settings): 17 to 26 s each on 16 vCPUs (AMD EPYC), summing to 89 s.", "r²SCAN relaxation, 3 runs (8 atoms): from 9 s (484 k-points, 4 steps) to 27 s (256 k-points, spin-polarised, 7 steps) on 16 vCPUs (AMD EPYC), summing to 60 s.", "r²SCAN single point with band energies (8 atoms, 256 k-points, bands at 126 k-points): 8 s on 16 vCPUs (AMD EPYC).", "Together these used 61 vCPU-minutes."]}}